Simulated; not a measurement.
{"formula": "MnFeZn", "space_group": "I4mm", "property": "optical response and colour of a metal", "method": {"name": "r²SCAN", "program": "dft", "known_error": "In our tests on 21 metals, its reflectance near 633 nm missed the measured one by 4 percentage points in the median, but by 19 to 28 in copper, TiN and AuAl₂, and in an earlier test by 38 in VN."}, "notes": ["The spectrum is that of independent particles, without local fields or spin–orbit coupling. The free electrons' damping isn't calculated, but taken as 0.1 eV. The transitions between bands are smeared by 0.1 eV, and their lifetimes, which would smooth peaks and dips, are left out.", "A reflectance is a flat surface's at normal incidence, and the colour is that of its mirror reflection in daylight. They and ε are means over polarisations. The film is free-standing and has that mean ε, and the sunlight is AM1.5G. The sphere is far smaller than the wavelength, and a value for a range is a mean over photon energy.", "These are the figures of the magnetic order that is given, and can change much with that order. The plasma energy and colour can be far off if the moments are false.", "The lowest plasmon is taken as the first energy at which ε₁ rises through zero with an ε₂ under 2, or under 5 if that zero is sharp. The strongest peak of energy loss can lie far higher. Over 8 eV ε₁ often grazes zero, so the plasmon can be many eV wide, and another zero could have counted. Its energy hasn't been tested against measurement.", "The remaining notes are on the crystal's structure and ground state.", "r²SCAN puts the magnetic metals Cr, Fe and Co too low in energy beside many of their compounds, so one that has been made can seem unstable, most of all where that element is among its competing phases.", "r²SCAN can give a metal moments that are too large, or that the real one lacks, and can choose the wrong order.", "r²SCAN's large moments on Mn made several metals' volumes over 5% too large in our tests."], "structure": {"cell": {"a": 2.602, "c": 11.803}, "sites": [["Mn", "2a", 0, 0, 0], ["Fe", "2a", 0, 0, 0.3354], ["Zn", "2a", 0, 0, 0.6722]], "relaxed_in": "r²SCAN", "starting_structure": "a calculated one from the Alexandria database"}, "values": {"unscreened_plasma_energy_of_free_electrons_eV": 5.84, "least_unscreened_plasma_energy_over_polarisations_eV": 5.72, "polarisation_of_plasmon_and_onset": "none, as they are those of the mean ε", "lowest_plasmon_eV": 13.93, "interband_onset_eV": null, "reflectance_percent": {"450 nm": 52, "550 nm": 54, "633 nm": 56, "650 nm": 56}, "permittivity_at_633_nm": {"ε1": -4.2, "ε2": 15}, "interband_ε2": {"0.5 eV": 69, "0.75 eV": 38, "1 eV": 26, "1.25 eV": 23, "1.5 eV": 19, "2 eV": 15, "3 eV": 11, "5 eV": 6.4}, "plasmonic_quality_−ε1/ε2_at_633_nm": 0.28, "colour_CIELAB": {"L*": 78, "a*": 0, "b*": 2, "C*": 2}, "sunlight_absorbed_by_an_opaque_piece_percent": 36, "daylight_through_a_10_nm_film_percent": 29, "width_of_hyperbolic_range_eV": 0.0, "absorption_of_a_small_sphere_in_water_um2_per_um3": {"400 to 700 nm": 19, "700 to 1350 nm": 5.5}, "mean_interband_ε2_from_800_to_2500_nm": 31}, "ground_state": {"method": "r²SCAN", "program": "dft", "energy_above_hull_meV_per_atom": 79, "magnetic_order": "ferromagnetic"}, "notes_on_the_results": {"notes": ["The free electrons' plasma energy is 5.84 eV (5.9 across c and 5.7 along c). With the transitions between bands, the lowest plasmon lies at 13.93 eV, where the mean ε₁ rises through zero and ε₂, with the free electrons' part, is 1.3.", "The mean ε₂ of the transitions between bands is already over 1 at 0.3 eV, the lowest energy that is looked at, so no onset is given. A clear window, in which it stays under 1 just above the plasmon, is looked for only where the plasmon lies under 5 eV.", "At 633 nm, depending on the polarisation, it reflects 55% across c and 57% along c, a contrast of 2 points.", "The absorption of a small sphere of it in water has no strong, clear peak between 0.5 and 5 eV, but rises to 74 μm² per μm³ by 5 eV. The sphere's plasmon needs ε₁ near −3.5 and a small ε₂.", "From 5.97 eV to 6.65 eV, ε₁ is negative for one polarisation and positive for another, and that is the widest of several such stretches. But to count as hyperbolic it has to be larger in size than ε₂ in both, and no such range is 0.05 eV wide. Within that stretch it comes nearest at 6.44 eV, where ε is −1.6 + 5.2i across c and 1.0 + 5.5i along c."]}, "run_times": {"this_property": ["r²SCAN single point with independent-particle optics (3 atoms, 5,400 k-points, 50 bands, k·p interpolation between the k-points, spin-polarised): 4.9 min on 4 vCPUs (Intel Xeon)."]}}